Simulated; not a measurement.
{"step": "BBr2* → BBr* + Br*", "face": "W(110)", "about": "Part of a network of reactions for the thermal atomic layer deposition of W on itself. The slab was cut from the crystal at rev-vdW-DF2's lattice (a = 3.172 Å), and is 6.7 Å thick, with its lowest 50% of atoms held. In rev-vdW-DF2's tests of this slab with Cl, CO and an adatom, a finer k-mesh than the energies' moved an energy of adsorption by up to 0.04 eV (2.1%), a wider cell (where the site was the same) by 0.010 eV (0.5%), and more held layers by 0.02 eV (0.8%), where the percentages are of those energies' mean size.", "method": "Plane-wave PAW DFT in our DFT code. rev-vdW-DF2 made the structures and vibrations, from starts that learned potentials proposed, and r²SCAN+rVV10, optB88-vdW and RPBE are single points on those structures. optB88-vdW is close kin to rev-vdW-DF2, so their agreement shows little, and RPBE has no dispersion, so it binds large fragments too weakly. A star marks what is adsorbed. Each fragment is alone in its cell on a clean face, where a film that grows is crowded and rough. Energies are electronic, with no zero-point energy unless they say so. The slab is W64, with its lowest 32 atoms held, in a cell of 1.14 nm² by 22.5 Å, with a dipole correction. Its k-mesh is 3×3 for structures and 3×3 for energies, which are extrapolated from a Gaussian smearing of 0.2 eV. Each energy had a search for lower electronic states. rev-vdW-DF2's also tested for a magnet, and the other methods have spin only where it found one. Wavenumbers are with the slab held still, so by the reduced mass the stretch of a bond to one of its atoms is too low, by up to about half where that atom is much the lighter. Reactants and products are each at their lowest found, and apart, from runs that aren't among those timed here. Atoms count as bonded within 1.22 times the sum of their covalent radii plus 0.1 Å, and hollows of different stacking aren't told apart.", "search": "The learned potential PET-MAD began 18 scans and 40 guesses with the bonds half made, and refined the lowest, which it also tried at 24 other places. Another learned potential climbed from 32 copies of the lowest tops. DFT tried 2 of the lowest paths, and a lower one may exist. Moves between sites and conformers are taken to be faster than the step. One calculator jumped between all these structures, which is the likely cause of any warning on its trajectory's energy.", "known_errors": ["Against 15 barriers of small molecules on Ru, Rh, Ir and NiAl, derived from measurements (three are those of functionals that match molecular beams, one of them RPBE), the mean absolute error was 0.41 eV (46% of the mean size) in rev-vdW-DF2, 0.50 (55%) in r²SCAN+rVV10, 0.35 (39%) in optB88-vdW and 0.16 (18%) in RPBE. On average rev-vdW-DF2 put the 7 from the gas 0.56 eV (77%) too low, the 5 splittings on the surface 0.29 eV (31%) too low and the 3 recombinations 0.28 eV (22%) too high. In rev-vdW-DF2, 29 differences between them of over 0.2 eV (0.87 on average) were 58% off, and 86% had the right sign. So rev-vdW-DF2 missed our pass mark (0.2 eV and 25%, with differences under 50% off and 85% right in sign). RPBE met it. Trends between faces are barely tested. No measured case had a halogen, a precursor or a large ligand, or was on Mo or a silicide.", "A random 162 steps were searched again on PET-MAD alone, about three times as hard and from another seed. In rev-vdW-DF2 its top was over 0.1 eV lower (about 14% of a typical barrier) in 24, and that much higher in 11. Only 10 of the lower ones were converged saddles that lead to the products, and those were at most 0.5 eV lower.", "As a test of the program alone, VASP made r²SCAN+rVV10 single points on the same structures for 1099 steps of smaller fragments without spin. Its barriers differed from our DFT code's by a mean 0.004 eV (0.6% of their mean size), and by at most 0.03."], "outcome": "The top is a saddle that was converged on DFT's forces, with a negative curvature along its mode. DFT relaxations from its two sides gave the structures before and after it. Those could stop at 0.05 eV/Å, so either may be a shelf and no true minimum.", "top_above_the_reactants_eV": {"rev-vdW-DF2": 0.0, "r²SCAN+rVV10": 0.0, "optB88-vdW": 0.0, "RPBE": 0.01, "range": "0.01 eV, of values near zero (0.00 eV without RPBE)"}, "reaction_energy_eV": {"rev-vdW-DF2": -1.15, "r²SCAN+rVV10": -1.28, "optB88-vdW": -1.17, "RPBE": -1.29, "range": "0.14 eV, 11% of their mean size (0.13 eV without RPBE)", "signs": "agree"}, "rates": {"about": "By transition-state theory, at kT/h over the highest in free energy of the top and the two sides, with no tunnelling, diffusion or count of equivalent paths. Where two fragments meet, a constant is per site, and is to be multiplied by both coverages. The adsorbate's atoms vibrate harmonically on a rigid slab, with imaginary modes and those under 50 cm⁻¹ raised to that, which understates the entropy of what is loosely bound.", "°C": [200, 300, 400], "forward": {"rev-vdW-DF2_zero_point_change_to_the_top_eV": -0.01, "rev-vdW-DF2_prefactor_over_the_top_at_300_°C_per_s": "1.7e+12", "log10_rate_constant_per_s": {"rev-vdW-DF2": [12.3, 12.3, 12.3], "r²SCAN+rVV10": [12.3, 12.3, 12.3], "optB88-vdW": [12.2, 12.2, 12.3], "RPBE": [12.2, 12.2, 12.2], "range": [0.1, 0.1, 0.1], "range_without_RPBE": [0.1, 0.1, 0.0]}}, "backward": {"rev-vdW-DF2_zero_point_change_to_the_top_eV": -0.02, "rev-vdW-DF2_prefactor_over_the_top_at_300_°C_per_s": "2.0e+12", "log10_rate_constant_per_s": {"rev-vdW-DF2": [0.2, 2.3, 3.8], "r²SCAN+rVV10": [-1.1, 1.2, 2.9], "optB88-vdW": [0.0, 2.2, 3.7], "RPBE": [-1.4, 1.0, 2.7], "range": [1.6, 1.3, 1.1], "range_without_RPBE": [1.3, 1.1, 0.9]}}}, "in_rev-vdW-DF2": {"apart": {"BBr2*": "Br to 1 W; B to 3 W; Br to 2 W", "BBr*": "B to 4 W", "Br*": "Br to 3 W"}, "along_the_path": {"before": {"eV_against_the_top_on_the_structures_mesh": 0.0, "parting_B2–Br3_Å": 2.15, "bonded": "Br to 1 W; B to 3 W; Br to 2 W"}, "top": {"eV_against_the_top_on_the_structures_mesh": 0.0, "parting_B2–Br3_Å": 2.24, "bonded": "Br to 1 W; B to 3 W; Br to 2 W"}, "after": {"eV_against_the_top_on_the_structures_mesh": -1.18, "parting_B2–Br3_Å": 3.58, "bonded": "B to 4 W; Br to 3 W"}}, "at_the_top": {"bonds_to_the_slab_Å": {"Br1–W(s)": [2.79], "B2–W(s)": [2.18, 2.33, 2.41], "Br3–W(s)": [2.72, 2.78]}, "own_bonds_Å": {"Br1–B2": 2.05, "B2–Br3": 2.24}, "bader_charge_e": -0.91, "bader_charges_e": {"Br1": -0.45, "B2": -0.06, "Br3": -0.41}, "work_function_eV": {"clean": 5.02, "with_it": 4.8}, "d_band_centre_of_the_bonded_atoms_when_clean_eV": 0.0, "largest_move_of_a_slab_atom_Å": 0.08, "wavenumbers_cm-1": "41i 56 68 96 110 149 302 384 552", "structure_Å": "Br1 0.00 0.00 2.85; B2 1.26 -0.97 1.55; Br3 3.33 -0.92 2.39; W(s) -0.08 0.24 0.07; W(s) 0.82 -2.45 0.01; W(s) 2.67 0.25 0.03; W(s) 3.63 -2.40 0.06"}}, "run_times": ["a search for a fragment's poses with the learned potential PET-MAD (67 atoms): 310 s on 16 vCPUs (Intel Xeon).", "a search for a step's saddles with the learned potential PET-MAD (67 atoms): 462 s on 16 vCPUs (Intel Xeon).", "rev-vdW-DF2 search for a saddle and its ends in our DFT code, with the learned potential PET-MAD choosing the steps, 2 runs (67 atoms): 1,009 to 2,147 s each on 16 vCPUs (AMD EPYC, Intel Xeon).", "rev-vdW-DF2 relaxation of a slab in our DFT code (64 atoms): 78 s on 16 vCPUs (Intel Xeon).", "rev-vdW-DF2 single point on a slab in our DFT code, with a search for lower electronic states, 3 runs (64 to 67 atoms): 35 to 337 s each on 16 vCPUs (AMD EPYC).", "r²SCAN+rVV10 single point on a slab in our DFT code, with a search for lower electronic states, 2 runs (64 to 67 atoms): 178 to 196 s each on 16 vCPUs (Intel Xeon).", "optB88-vdW single point on a slab in our DFT code, with a search for lower electronic states, 2 runs (64 to 67 atoms): 57 to 75 s each on 16 vCPUs (AMD EPYC, Intel Xeon).", "RPBE single point on a slab in our DFT code, with a search for lower electronic states, 2 runs (64 to 67 atoms): 36 to 172 s each on 16 vCPUs (AMD EPYC, Intel Xeon).", "searches for saddles and their ends with a learned potential, and not DFT (67 atoms): 20 s on one shared H100.", "rev-vdW-DF2 force constants of an adsorbate by finite differences in our DFT code (67 atoms): 398 s on 16 vCPUs (AMD EPYC)."]}